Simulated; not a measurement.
{"formula": "Ag3Sc2SnSe6", "space_group": "C2/m", "property": "plasma frequency and Fermi velocity", "method": {"name": "r²SCAN", "program": "The DFT code and BoltzTraP2 26.3.1", "known_error": "In our tests on 28 metals, its plasma frequencies missed the measured ones by 13% in the median and were mostly too high, most of all in the magnets Fe and FeSn, at 1.7 and 2.6 times the measured."}, "notes": ["BoltzTraP2 interpolated the bands from 262 irreducible k-points. The sums over the Fermi surface are at 300 K, without spin–orbit coupling. The plasma frequency is Drude's, unscreened. All electrons are taken to have one mean free path λ, which isn't calculated. Correlations that make electrons heavier are left out."], "values": {"plasma_frequency_eV": 1.82, "rms_fermi_velocity_1e5_m_per_s": 3.85, "resistivity_times_mean_free_path_1e-16_ohm_m2": 61.7, "lowest_plasma_frequency_eV": 1.13, "highest_plasma_frequency_eV": 2.1, "resistivity_times_mean_free_path_along_best_axis_1e-16_ohm_m2": 45.7, "resistivity_times_mean_free_path_along_worst_axis_1e-16_ohm_m2": 144}, "structure": {"cell": {"a": 17.734, "b": 3.944, "c": 7.931, "beta": 103.38}, "sites": [["Ag", "2a", 0, 0, 0], ["Ag", "4i", 0.3316, 0, 0.6612], ["Sc", "4i", 0.3317, 0, 0.1603], ["Sn", "2c", 0, 0, 0.5], ["Se", "4i", 0.1648, 0, 0.5974], ["Se", "4i", 0.1744, 0, 0.08], ["Se", "4i", 0.4941, 0, 0.24]], "relaxed_in": "r²SCAN", "starting_structure": "a calculated one from the Alexandria database"}, "ground_state": {"method": "r²SCAN", "program": "dft", "energy_above_hull_meV_per_atom": 47, "magnetic_order": "none"}, "notes_on_the_results": {"notes": ["The plasma frequency is 2.10 eV along b, 2.05 at 4° from c and 1.13 at 4° from the normal to the bc plane, with a root mean square of 1.82. On their own k-mesh, these sums have 0.19 states per eV and atom at the Fermi level.", "The resistivity times λ is 45.7 × 10⁻¹⁶ Ω m² at 3° from c, 50.4 along b and 144 at 3° from the normal to the bc plane, with a harmonic mean of 61.7."]}, "run_times": {"this_property": ["r²SCAN single point with band energies, 3 runs (12 atoms, 200 k-points): from 13 s (bands at 262 k-points) to 47 s (bands at 320 k-points) on 16 vCPUs, summing to 78 s.", "BoltzTraP2, band interpolation and Boltzmann transport, 2 runs (12 atoms, 2 bands): 3 s (86 irreducible k-points) and 3 s (262 irreducible k-points) on 4 vCPUs (AMD EPYC).", "Together these used 21 vCPU-minutes."]}}